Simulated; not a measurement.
{"formula": "KIrBeH6", "space_group": "P312", "property": "effective masses", "method": {"name": "r²SCAN without spin–orbit coupling or phonons, as the bare bands' conductivity masses, averaged over each edge's carriers at 300 K", "program": "The DFT code and BoltzTraP2 26.3.1", "known_error": "We have no test on the edges of a gap that may lie between d levels, whose masses depend strongly on the functional."}, "notes": ["A carrier's mass is the harmonic mean over directions.", "The distance to the next band is the least at one k-point, among the states within 0.1 eV of the edge.", "Spin–orbit coupling on its heavy atoms can change the masses markedly.", "Coordinates of k are in the reciprocal axes of the conventional cell.", "The remaining notes are on the crystal's structure and ground state.", "The gap in r²SCAN is typically 20 to 30% too narrow, by our tests.", "With spin–orbit coupling a gap in r²SCAN is usually too narrow, so it needn't be nearer the real one than the gap without."], "values": {"electron_mass_mₑ": 0.86, "electron_masses_by_direction_mₑ": {"in the ab plane": 0.72, "along c": 1.4}, "electron_density_of_states_mass_mₑ": 1.4, "effective_density_of_conduction_states_at_300_K_per_cm3": 4.2e+19, "conduction_bottom_at": "near k = (0.33, 0.33, 0.42)", "distance_to_the_next_conduction_band_eV": 2.14, "hole_mass_mₑ": 1.5, "hole_masses_by_direction_mₑ": {"in the ab plane": 1.1, "along c": 4.4}, "hole_density_of_states_mass_mₑ": 2.3, "effective_density_of_valence_states_at_300_K_per_cm3": 8.5e+19, "valence_top_at": "near k = (0, 0, 0.32)", "distance_to_the_next_valence_band_eV": 0.0}, "structure": {"cell": {"a": 4.317, "c": 5.855}, "sites": [["K", "1a", 0, 0, 0], ["Ir", "1d", "1/3", "2/3", 0.5], ["Be", "1f", "2/3", "1/3", 0.5], ["H", "6l", 0.0144, 0.3562, 0.3383]], "relaxed_in": "r²SCAN", "starting_structure": "a calculated one from the Alexandria database"}, "ground_state": {"method": "r²SCAN", "program": "dft", "energy_above_hull_meV_per_atom": 40, "magnetic_order": "none"}, "run_times": {"this_property": ["r²SCAN single point with band energies, 4 runs (9 atoms, 108 k-points): from 8 s (bands at 2 k-points) to 19 s (bands at 240 k-points) on 4 vCPUs (Intel Xeon), summing to 51 s.", "r²SCAN single point with band energies, 2 runs (9 atoms, 108 k-points, bands at 320 k-points): 6 to 11 s each on 16 vCPUs (Intel Xeon).", "BoltzTraP2, band interpolation and Boltzmann transport (9 atoms, 3 bands, 536 irreducible k-points): 8 s on 4 vCPUs (AMD EPYC).", "Together these used 8.5 vCPU-minutes."]}}